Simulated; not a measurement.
{"formula": "Sr2ZnIn3", "space_group": "Pmm2", "property": "plasma frequency and Fermi velocity", "method": {"name": "r²SCAN", "program": "The DFT code and BoltzTraP2 26.3.1", "known_error": "In our tests on 28 metals, its plasma frequencies missed the measured ones by 13% in the median and were mostly too high, most of all in the magnets Fe and FeSn, at 1.7 and 2.6 times the measured."}, "notes": ["BoltzTraP2 interpolated the bands from 3584 irreducible k-points. The sums over the Fermi surface are at 300 K, without spin–orbit coupling. The plasma frequency is Drude's, unscreened. All electrons are taken to have one mean free path λ, which isn't calculated. Correlations that make electrons heavier are left out."], "caution": "The crystal's structure or ground state is in some doubt; see the notes after the results.", "structure": {"cell": {"a": 4.211, "b": 4.888, "c": 8.471}, "sites": [["Sr", "1a", 0, 0, 0], ["Sr", "1b", 0, 0.5, 0.4886], ["Zn", "1c", 0.5, 0, 0.3238], ["In", "1c", 0.5, 0, 0.6462], ["In", "1d", 0.5, 0.5, 0.1716], ["In", "1d", 0.5, 0.5, 0.8287]], "relaxed_in": "r²SCAN", "starting_structure": "a calculated one from the Alexandria database"}, "values": {"plasma_frequency_eV": 4.57, "rms_fermi_velocity_1e5_m_per_s": 7.79, "resistivity_times_mean_free_path_1e-16_ohm_m2": 19.5, "lowest_plasma_frequency_eV": 2.96, "highest_plasma_frequency_eV": 6.68, "resistivity_times_mean_free_path_along_best_axis_1e-16_ohm_m2": 9.68, "resistivity_times_mean_free_path_along_worst_axis_1e-16_ohm_m2": 41.0}, "ground_state": {"method": "r²SCAN", "program": "dft", "energy_above_hull_meV_per_atom": 36, "magnetic_order": "none"}, "notes_on_the_results": {"notes": ["The plasma frequency is 6.68 eV along a, 3.02 along b and 2.96 along c, with a root mean square of 4.57. On their own k-mesh, these sums have 0.38 states per eV and atom at the Fermi level.", "The resistivity times λ is 9.68 × 10⁻¹⁶ Ω m² along a, 37.9 along b and 41.0 along c, with a harmonic mean of 19.5.", "The remaining notes are on the crystal's structure and ground state.", "Another structure of this formula, one from Alexandria in space group Cm, lies 32 meV per atom below the crystal."]}, "run_times": {"this_property": ["r²SCAN single point with band energies (6 atoms, 252 k-points, bands at 90 k-points): 22 s on 4 vCPUs (AMD EPYC).", "r²SCAN single point with band energies, 9 runs (6 atoms, 252 k-points): from 10 s (bands at 216 k-points) to 34 s (bands at 1,792 k-points) on 16 vCPUs (AMD EPYC), summing to 2.9 min.", "BoltzTraP2, band interpolation and Boltzmann transport, 4 runs (6 atoms, 6 bands): from 7 s (90 irreducible k-points) to 20 s (1,320 irreducible k-points) on 4 vCPUs (Intel Xeon), summing to 48 s.", "BoltzTraP2, band interpolation and Boltzmann transport (6 atoms, 6 bands, 3,584 irreducible k-points): 67 s on 32 vCPUs (AMD EPYC).", "Together these used 87 vCPU-minutes."]}}